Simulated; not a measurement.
{"formula": "Cs2O2", "space_group": "Immm", "property": "point defect", "of": {"defect": "interstitial H"}, "method": {"name": "HSE06 supercell at one k-point, with the atoms held where r²SCAN+rVV10 left them after a search in PBEsol, and corrected for its size", "program": "VASP 6.6.1, with our DFT code for the band gap and the permittivities, and pydefect 0.10.1 for the correction", "known_error": "Hydrogen's levels were 0.09 eV from measured ones on average in eight semiconductors, though in wide gaps it came out deep where a shallow state is also seen; it binds localised holes less deeply than our study in r²SCAN, by up to 2 eV in the widest gaps."}, "notes": ["Charges from +1 to −1 were calculated, in a supercell of 48 atoms whose images lie 9.8 Å apart. There, at one mean-value k-point, away from Γ, VASP relaxed ten defect structures with PBEsol, and then, with r²SCAN+rVV10, the best at each charge that the defect held. A relaxation stops, often at its first step in the second functional, once it is predicted to gain under 4 meV more in the first or 8 meV in the second, and that gain is counted. One that runs out of steps may have up to 50 meV left. The size correction (after Kumagai and Oba) uses a static permittivity of 6.7 to 7.4 by axis.", "Only the nearest neighbours are listed, so longer bonds may be left out.", "The remaining notes are on the crystal's structure and ground state.", "The gap in r²SCAN+rVV10 is typically 20 to 30% too narrow, by our tests."], "caution": "Some of these results are doubtful; see the notes after them.", "structure": {"cell": {"a": 4.258, "b": 6.384, "c": 7.483}, "sites": [["Cs", "4i", 0, 0, 0.2517], ["O", "4g", 0, 0.383, 0]], "relaxed_in": "r²SCAN+rVV10", "starting_structure": "a measured one from the Crystallography Open Database"}, "values": {"host_band_gap_eV": 3.22, "stable_charges": [0, -1], "further_charges_may_be_stable": true, "transition_levels": [{"charges": "0/-1", "above_valence_band_eV": null, "below_conduction_band_eV": null}]}, "ground_state": {"method": "r²SCAN+rVV10", "program": "our DFT code", "energy_above_hull_meV_per_atom": 0, "magnetic_order": "none"}, "notes_on_the_results": {"notes": ["VASP then ran HSE06 on two of the defect's structures and on the perfect cell, with the atoms held. Those are the states that were stable in r²SCAN or might become so, and the hybrid hasn't tested any other charge. The valence-band top is the perfect cell's highest level, moved by r²SCAN's step from its k-point to the true top, and the gap of 3.2 eV is HSE06's by our DFT code.", "As the Fermi level rises through the gap, the defect's charge goes from 0 to −1. (0/−1) isn't settled: at a charge of 0, the study in r²SCAN, with self-interaction taken out, traps its hole, and the hybrid binds it less than that study does, and by under 0.6 eV if at all, on a structure from that study. It isn't known whether the defect can turn positive.", "Counting from the valence-band top, the study from r²SCAN+rVV10's energies, in the same gap, has (0/−1) at 1.08 eV. That study's energy at a charge of 0 isn't plain r²SCAN's, whose self-interaction tends to spread a carrier. The trapped hole's energy is taken from its orbital, as calculated in the same structure without that carrier.", "At a charge of −1, it has 1 O at 0.97 Å, and one O atom has moved 2.9 Å towards it.", "With self-interaction taken out, the study in r²SCAN traps a hole 1.08 eV from the valence-band top, at a charge of 0. Methods can differ by half an eV or more on such a carrier, even on one structure.", "These further numbers aren't settled. A state at a charge of 0 isn't counted, since a carrier is bound less than in r²SCAN with its self-interaction taken out. If it is counted, then by HSE06's own states, at 0 and −1, (0/−1) lies 0.55 eV above the valence-band top.", "No starting structure put a second hole into the first one's distortion, so a state with two may lie lower than any here, which would deepen its level or add one.", "HSE06 often makes so wide a gap too narrow, by a few tenths of an eV or, in the widest, by over 2 eV, so levels may lie further from one edge or both than is given, and one just inside the true gap may be missed."]}, "run_times": {"this_property": ["Our DFT code, r²SCAN single point, 2 runs (4 atoms): 4 s (96 k-points) and 6 s (360 k-points) on 4 vCPUs (AMD EPYC).", "Our DFT code, r²SCAN single point with band energies, 3 runs (4 atoms, 96 k-points): from 4 s (bands at 15 k-points) to 7 s (bands at 126 k-points) on 4 vCPUs (AMD EPYC), summing to 15 s.", "Our DFT code, HSE06 single point with band energies (4 atoms, 108 k-points, bands at 2 k-points): 27 s on 16 vCPUs (Intel Xeon).", "Our DFT code, r²SCAN single point with band energies (4 atoms, 192 k-points, bands at 4 k-points): 3 s on 4 vCPUs (AMD EPYC 9R45).", "Our DFT code, r²SCAN DFPT Γ-point phonons, permittivity and Born charges with their ground state (4 atoms, 160 k-points, further k-points of its own for the field's response): 28 s on 4 vCPUs (Intel Xeon 6975P-C).", "pydefect, finite-size charge corrections, 22 runs: 2 to 3 s each on 4 vCPUs (AMD EPYC), summing to 61 s.", "Its runs, timed or not, include those on the perfect crystal, and the semilocal search for the defect's structures."]}}